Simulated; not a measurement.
{"formula": "Sr6NiRu2O12", "space_group": "C2/m", "property": "phonon spectrum", "method": {"name": "harmonic phonons by finite displacements in r²SCAN+U", "program": "The DFT code for the forces and phonopy 4.13 for the interpolation, with our own scripts for the force constants and sums", "known_error": "In our tests of r²SCAN on magnetic insulators, mostly with a U, the highest optical frequency at Γ, without any longitudinal shift, was typically 1% from the measured one and at worst 35% (17 crystals), and the entropy, which lacks the spins' part, up to 22% too low (4)."}, "notes": ["The force constants are from frozen waves at 6 distinct wavevectors, on a superlattice that is at least 11 Å across.", "The LO–TO splitting is from Born charges and ε∞ found by perturbation theory with PBEsol+U, on the crystal as relaxed in PBEsol+U, with a U of 6.2 eV on Ni and 3.5 eV on Ru, so the longitudinal modes and the highest frequency are less sure than the rest.", "The optical frequencies at Γ are without the shift of the longitudinal modes.", "The sums over the modes are given whether or not the crystal survives to each temperature, and leave out anharmonicity, thermal expansion and the spins' part.", "An instability between the calculated wavevectors could be missed, as could a weak one to a uniform strain.", "The Debye temperature is that of a Debye spectrum with the same mean frequency, and can lie far from the usual one, which rests on the sound waves.", "The dispersion's lines are in the reciprocal axes of the conventional cell, and run from Γ up to the wave that doubles the primitive cell. A point with * is interpolated, which is least sure for the lowest branches, and can make a real mode imaginary. At ζ = 0 the longitudinal modes have their shift for that direction.", "Wavevectors q are in the reciprocal axes of the conventional cell.", "The remaining notes are on the crystal's structure and ground state.", "r²SCAN+U can choose the wrong magnetic order, or give one to a crystal that really has none."], "caution": "The crystal's structure or ground state is in some doubt; see the notes after the results.", "structure": {"cell": {"a": 16.538, "b": 5.517, "c": 6.882, "beta": 113.59}, "sites": [["Sr", "4i", 0.112, 0, 0.7089], ["Sr", "4i", 0.2075, 0, 0.2907], ["Sr", "4i", 0.4516, 0, 0.7127], ["Ni", "2a", 0, 0, 0], ["Ru", "4i", 0.3339, 0, 0.0009], ["O", "4e", 0.25, 0.25, 0], ["O", "4i", 0.0561, 0, 0.3305], ["O", "4i", 0.2805, 0, 0.683], ["O", "4i", 0.3855, 0, 0.3162], ["O", "8j", 0.0859, 0.2581, 0.0001]], "relaxed_in": "r²SCAN+U (U = 2.4 eV on Ni)", "starting_structure": "a guess, made by putting other elements into another crystal's structure, and relaxing or resizing it with learned potentials"}, "values": {"has_imaginary_modes": false, "highest_frequency_cm-1": 789, "optical_frequencies_at_gamma_cm-1": [82, 89, 101, 103, 112, 113, 114, 116, 117, 122, 138, 141, 145, 147, 152, 154, 157, 158, 173, 175, 187, 199, 201, 202, 225, 226, 227, 240, 244, 244, 255, 257, 258, 268, 308, 310, 326, 334, 358, 363, 367, 374, 374, 387, 394, 397, 410, 427, 448, 459, 490, 516, 519, 562, 637, 655, 658, 698, 773, 788], "highest_longitudinal_frequency_at_gamma_cm-1": 789, "frequencies_at_zone_boundary_cm-1": {"q = (1, 0, 1/2)": [65, 82, 84, 84, 95, 96, 99, 105, 109, 110, 111, 119, 131, 131, 137, 142, 147, 151, 163, 165, 167, 169, 176, 179, 183, 186, 203, 207, 217, 218, 220, 243, 260, 260, 270, 286, 292, 293, 304, 332, 346, 354, 359, 365, 370, 380, 388, 402, 417, 422, 427, 443, 454, 516, 524, 554, 572, 618, 683, 688, 750, 757, 789], "q = (1, 0, 0)": [65, 71, 72, 73, 78, 99, 99, 105, 108, 110, 115, 116, 123, 125, 127, 139, 145, 147, 162, 165, 168, 168, 172, 188, 204, 207, 211, 212, 214, 221, 235, 243, 246, 265, 273, 279, 293, 299, 311, 334, 338, 356, 358, 372, 372, 378, 390, 396, 404, 426, 433, 453, 459, 498, 504, 548, 555, 618, 683, 688, 760, 760, 789], "q = (0, 0, 1/2)": [70, 71, 86, 86, 91, 97, 102, 104, 110, 114, 117, 124, 133, 137, 139, 140, 146, 153, 154, 163, 169, 171, 174, 180, 187, 196, 206, 214, 219, 227, 231, 237, 248, 254, 254, 269, 275, 302, 317, 326, 337, 353, 366, 370, 374, 374, 383, 391, 408, 426, 428, 454, 460, 506, 520, 602, 603, 637, 655, 658, 698, 773, 788], "q = (1/2, 1/2, 0)": [83, 87, 90, 91, 100, 102, 110, 112, 116, 119, 120, 125, 130, 133, 144, 147, 149, 159, 162, 163, 169, 180, 184, 190, 202, 216, 219, 232, 234, 240, 242, 251, 255, 265, 269, 282, 292, 306, 309, 320, 331, 350, 358, 368, 379, 385, 393, 401, 413, 413, 425, 458, 461, 496, 511, 534, 540, 633, 650, 695, 754, 769, 776], "q = (1/2, 1/2, 1/2)": [83, 84, 89, 99, 101, 108, 109, 112, 117, 121, 124, 128, 138, 143, 143, 146, 146, 153, 160, 172, 172, 175, 186, 188, 190, 204, 213, 221, 226, 237, 244, 254, 257, 265, 265, 278, 298, 309, 310, 317, 328, 350, 352, 368, 380, 397, 403, 407, 410, 412, 416, 446, 464, 520, 522, 530, 548, 633, 649, 696, 752, 767, 774]}, "dispersion_cm-1": {"(ζ, 0, 0)": {"ζ = 0": [0, 0, 0, 82, 89, 101, 103, 112, 113, 114, 117, 117, 124, 138, 144, 147, 150, 152, 157, 158, 168, 175, 175, 187, 201, 202, 203, 225, 226, 227, 240, 244, 245, 255, 257, 268, 275, 308, 326, 329, 334, 358, 363, 367, 374, 387, 387, 397, 403, 427, 431, 448, 467, 494, 516, 524, 562, 637, 655, 698, 739, 773, 789], "ζ = 1/2*": [38, 40, 65, 82, 82, 94, 101, 108, 109, 112, 115, 120, 122, 131, 136, 141, 146, 155, 158, 164, 166, 170, 180, 189, 196, 202, 204, 219, 224, 229, 239, 240, 245, 261, 268, 270, 283, 304, 320, 330, 337, 358, 361, 369, 374, 382, 388, 398, 403, 426, 432, 450, 463, 496, 508, 537, 560, 625, 669, 695, 746, 770, 789], "ζ = 1": [65, 71, 72, 73, 78, 99, 99, 105, 108, 110, 115, 116, 123, 125, 127, 139, 145, 147, 162, 165, 168, 168, 172, 188, 204, 207, 211, 212, 214, 221, 235, 243, 246, 265, 273, 279, 293, 299, 311, 334, 338, 356, 358, 372, 372, 378, 390, 396, 404, 426, 433, 453, 459, 498, 504, 548, 555, 618, 683, 688, 760, 760, 789]}, "(0, ζ, 0)": {"ζ = 0": [0, 0, 0, 82, 89, 103, 105, 112, 114, 115, 117, 117, 122, 141, 144, 145, 147, 152, 154, 157, 173, 175, 178, 187, 199, 201, 202, 225, 227, 229, 240, 244, 244, 255, 258, 268, 280, 310, 320, 327, 334, 358, 363, 370, 374, 387, 394, 397, 410, 413, 427, 448, 459, 490, 516, 519, 562, 655, 658, 696, 743, 773, 788], "ζ = 1/2*": [84, 86, 87, 91, 101, 104, 110, 113, 117, 118, 121, 121, 124, 137, 146, 149, 153, 157, 162, 162, 175, 175, 183, 186, 203, 216, 220, 233, 234, 240, 242, 245, 262, 264, 271, 286, 287, 297, 315, 323, 330, 351, 355, 367, 382, 384, 393, 401, 412, 414, 425, 458, 462, 495, 512, 534, 540, 628, 658, 692, 753, 766, 779], "ζ = 1": [65, 71, 72, 73, 78, 99, 99, 105, 108, 110, 115, 116, 123, 125, 127, 139, 145, 147, 162, 165, 168, 168, 172, 188, 204, 207, 211, 212, 214, 221, 235, 243, 246, 265, 273, 279, 293, 299, 311, 334, 338, 356, 358, 372, 372, 378, 390, 396, 404, 426, 433, 453, 459, 498, 504, 548, 555, 618, 683, 688, 760, 760, 789]}, "(0, 0, ζ)": {"ζ = 0": [0, 0, 0, 82, 89, 101, 103, 112, 113, 114, 117, 117, 122, 138, 141, 145, 147, 152, 154, 157, 158, 175, 179, 187, 201, 202, 215, 226, 226, 227, 240, 244, 244, 255, 257, 258, 268, 308, 310, 326, 334, 358, 363, 367, 374, 374, 389, 397, 407, 427, 434, 448, 468, 515, 516, 562, 626, 637, 655, 658, 698, 773, 788], "ζ = 1/4*": [43, 44, 81, 84, 90, 97, 103, 106, 110, 113, 115, 117, 124, 133, 141, 143, 144, 149, 155, 158, 166, 172, 186, 192, 194, 203, 204, 219, 225, 228, 230, 235, 251, 251, 256, 265, 272, 305, 315, 326, 336, 357, 362, 370, 374, 376, 379, 398, 406, 427, 433, 449, 467, 505, 522, 576, 621, 637, 655, 658, 698, 773, 788], "ζ = 1/2": [70, 71, 86, 86, 91, 97, 102, 104, 110, 114, 117, 124, 133, 137, 139, 140, 146, 153, 154, 163, 169, 171, 174, 180, 187, 196, 206, 214, 219, 227, 231, 237, 248, 254, 254, 269, 275, 302, 317, 326, 337, 353, 366, 370, 374, 374, 383, 391, 408, 426, 428, 454, 460, 506, 520, 602, 603, 637, 655, 658, 698, 773, 788]}}, "density_of_states": {"bin_width_cm-1": 40, "percent_of_modes": [0, 2, 15, 12, 10, 9, 8, 6, 6, 8, 6, 3, 3, 3, 1, 1, 2, 2, 1, 3]}, "mean_frequency_cm-1": 296, "mean_frequency_by_element_cm-1": {"Sr": 136, "Ni": 238, "Ru": 275, "O": 385}, "debye_temperature_of_the_mean_frequency_K": 569, "widest_gap_cm-1": 18, "branch_groups": [{"branches": 51, "range_cm-1": [0, 435], "kinetic_energy_percent": {"O": 49, "Sr": 35, "Ru": 10}}, {"branches": 2, "range_cm-1": [442, 470], "kinetic_energy_percent": {"O": 94}}, {"branches": 10, "range_cm-1": [488, 789], "kinetic_energy_percent": {"O": 93}}], "zero_point_energy_meV_per_atom": 55.1, "vibrational_free_energy_meV_per_atom": {"50 K": 55, "100 K": 53, "200 K": 41, "298 K": 21, "600 K": -79, "1000 K": -269}, "vibrational_entropy_J_per_K_mol_atoms": {"50 K": 1.6, "100 K": 6.3, "200 K": 15.9, "298 K": 23.5, "600 K": 39.1, "1000 K": 51.4}, "isochoric_heat_capacity_J_per_K_mol_atoms": {"50 K": 3.9, "100 K": 10.2, "200 K": 17.3, "298 K": 20.5, "600 K": 23.6, "1000 K": 24.4}, "isochoric_specific_heat_at_298_K_J_per_g_K": 0.44, "mean_on_site_force_constant_N_per_m": {"Sr": 110, "Ni": 218, "Ru": 599, "O": 171}, "rms_displacement_along_one_axis_at_298_K_Å": {"Sr": 0.081, "Ni": 0.063, "Ru": 0.055, "O": 0.091}, "rms_displacement_along_one_axis_at_0_K_Å": {"Sr": 0.04, "Ni": 0.037, "Ru": 0.029, "O": 0.06}, "rms_displacement_by_axis_at_298_K_Å": {"Sr": {"a": 0.086, "b": 0.087, "c": 0.071}, "Ni": {"a": 0.059, "b": 0.06, "c": 0.067}, "Ru": {"a": 0.052, "b": 0.052, "c": 0.059}, "O": {"a": 0.093, "b": 0.094, "c": 0.088}}}, "ground_state": {"method": "r²SCAN+U", "program": "dft", "energy_above_hull_meV_per_atom": 0, "magnetic_order": "antiferromagnetic"}, "notes_on_the_results": {"notes": ["The zone's boundary is listed only where a wave doubles the cell. The softest mode there has 54% of its kinetic energy on Sr, 33% on O and 14% on Ru. O moves furthest.", "The forces are those of its calculated antiferromagnetic order at 0 K.", "The remaining notes are on the crystal's structure and ground state.", "The crystal has moments on Ru, which has no U, and in our tests on such compounds the gap in r²SCAN+U was typically a third of HSE06's.", "The ground state leaves out spin–orbit coupling, which is strong on Ru, and can change or remove the moments, and with them the order and any gap."]}, "run_times": {"this_property": ["r²SCAN+U single point, 173 runs (spin-polarised): from 19 s (42 atoms, 36 k-points) to 4.4 min (84 atoms, 18 k-points) on 16 vCPUs, summing to 4.3 h.", "PBEsol+U single point, 2 runs (42 atoms, spin-polarised): 19 s (80 k-points) and 20 s (24 k-points) on 16 vCPUs.", "PBEsol+U relaxation (42 atoms, 24 k-points, spin-polarised, 6 steps): 48 s on 16 vCPUs (Intel Xeon).", "PBEsol+U single point with band energies, 2 runs (42 atoms, 80 k-points, spin-polarised): 40 s (bands at 62 k-points) and 91 s (bands at 37 k-points) on 16 vCPUs.", "PBEsol+U DFPT permittivity and Born charges with their ground state (42 atoms, 36 k-points, further k-points of its own for the field's response, spin-polarised): 1.9 min on 16 vCPUs (AMD EPYC).", "phonopy, phonon spectrum and thermal properties from given force constants (21 atoms): 25 s on 4 vCPUs (Intel Xeon).", "phonopy, phonon density of states from given force constants (21 atoms): 14 s on 4 vCPUs (Intel Xeon).", "phonopy, phonon dispersion from given force constants (21 atoms): 2 s on 4 vCPUs (Intel Xeon).", "Together these used 70 vCPU-hours."]}}